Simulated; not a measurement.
{"formula": "SnSeS", "space_group": "C2/m", "property": "Bader charges", "method": {"name": "r²SCAN+rVV10, with Bader's analysis of the density", "program": "our DFT code", "known_error": "In our tests on over 100 crystals, our DFT code's and VASP's mean charges of an element differed by 0.01 e in the median, and by about 0.3 e at most, in perchlorates, where our DFT code's match a calculation with all the electrons."}, "notes": ["A Bader charge is not an oxidation state: in a salt it's usually smaller, and in an alloy it also counts how the atoms share the space.", "Our own script averages the atoms' charges, and gives any maximum of the density on a bond between two like atoms of a non-metal or metalloid to those atoms.", "The values leave out spin–orbit coupling."], "caution": "The crystal's structure or ground state is in some doubt; see the notes after the results.", "structure": {"cell": {"a": 12.623, "b": 3.747, "c": 6.472, "beta": 100.68}, "sites": [["Sn", "4i", 0.2507, 0, 0.2469], ["Se", "4i", 0.3785, 0, 0.6308], ["S", "4i", 0.1337, 0, 0.876]], "relaxed_in": "r²SCAN+rVV10", "starting_structure": "a calculated one from the Alexandria database"}, "values": {"mean_charges_e": {"Sn": 1.54, "Se": -0.68, "S": -0.86}, "mean_basin_volumes_Å3": {"Sn": 15.5, "Se": 31.4, "S": 28.4}}, "ground_state": {"method": "r²SCAN+rVV10", "program": "our DFT code", "energy_above_hull_meV_per_atom": 9, "magnetic_order": "none"}, "notes_on_the_results": {"notes": ["The remaining notes are on the crystal's structure and ground state.", "At its size, the gap in r²SCAN+rVV10 is typically 20 to 40% too narrow, by our tests, and can be under half the real one."]}, "run_times": {"this_property": ["Our DFT code, r²SCAN+rVV10 single point with Bader charges (6 atoms, 270 k-points): 18 s on 4 vCPUs (AMD EPYC)."]}}